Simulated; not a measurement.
{"formula": "CsSmS2", "space_group": "R-3m", "property": "surface energy and band edges", "of": {"face": "(0 0 0 1)", "termination": "half a plane of Cs, with S at 2.52 Å beneath it as cut"}, "method": {"name": "r²SCAN+rVV10 on a slab, with HSE06 for the band edges that are marked so", "program": "our DFT code", "known_error": "In our tests on ten faces, ionisation energies were on average 0.4 eV off in HSE06 and 0.8 in r²SCAN, and up to 1.1 and 1.7 too low (MgO), and seven faces' affinities 0.3 and 0.4 eV off on average, and up to 0.9 and 1.2; the surface energy is untested."}, "notes": ["The cut leaves half of one plane on each side, and a face that ends in a whole plane can have very different values.", "The cut breaks 20.1 Cs–S (3.48 Å) bonds per nm², for the two new faces together.", "The band edges leave out the 4f levels of Sm, which may really lie in the gap and set the ionisation energy or the affinity.", "The slab is bare and stoichiometric. A learned potential (PET-OMat) chose its cut and starting positions, from which r²SCAN+rVV10 relaxed it, with its middle held. A reconstruction may have been missed.", "The remaining notes are on the crystal's structure and ground state.", "Sm is calculated as trivalent, with its 4f electrons held in the core, so their moment and levels are left out. Its PAW file is pslibrary's, regenerated with an added f projector that was set by agreement with VASP.", "The gap in r²SCAN+rVV10 is usually too narrow, but the 4f levels that are left out, above all Pr's and Tb's, can really lie inside a wide gap, and make the real one narrower still."], "values": {"surface_energy_J_per_m2": 0.54, "ionisation_energy_eV": 2.11, "electron_affinity_eV": -0.28, "ionisation_energy_hse06_eV": 2.44, "electron_affinity_hse06_eV": -0.55, "tensile_surface_stress_averaged_over_directions_N_per_m": 0.1, "outer_atoms_move_out_from_slab_middle_A": {"Cs": -0.33}}, "structure": {"cell": {"a": 4.146, "c": 24.126}, "sites": [["Cs", "3a", 0, 0, 0], ["Sm", "3b", 0, 0, 0.5], ["S", "6c", 0, 0, 0.2288]], "relaxed_in": "r²SCAN+rVV10", "starting_structure": "a calculated one from the Materials Project", "slab": {"atoms": 24, "thickness_A": 24.1, "surface_cell": {"a": 4.15, "b": 7.18, "gamma": 90.0}}}, "ground_state": {"method": "r²SCAN+rVV10", "program": "our DFT code", "energy_above_hull_meV_per_atom": 0, "magnetic_order_without_4f_moments": "none"}, "notes_on_the_results": {"notes": ["The slab's lowest empty level lies 0.5 eV below the crystal's conduction band. It isn't counted as a state of the face, since it is bound by under 0.7 eV, if at all, and so probably spreads into the vacuum."]}, "run_times": {"this_property": ["The learned potential PET-OMat, first guess at the structure, which DFT may not use (4 atoms): 7 s on 4 vCPUs (AMD EPYC).", "The learned potential PET-OMat, screening and relaxations of candidate slabs, 3 runs (at most 128 atoms): from 19 s (1 face) to 92 s (13 faces) on 16 vCPUs, summing to 2.7 min.", "Our DFT code, r²SCAN+rVV10 relaxation in a fixed cell, 6 runs (cell with vacuum): from 44 s (28 atoms, 8 k-points, 4 steps) to 3.1 min (20 atoms, 8 k-points, 6 steps) on 16 vCPUs, summing to 12 min.", "Our DFT code, r²SCAN+rVV10 single point, 6 runs (cell with vacuum): from 33 s (28 atoms, 15 k-points) to 79 s (48 atoms, 9 k-points) on 16 vCPUs, summing to 5.1 min.", "Our DFT code, r²SCAN+rVV10 single point, 6 runs: from 11 s (8 atoms, 45 k-points) to 73 s (20 atoms, 6 k-points, cell with vacuum) on 4 vCPUs, summing to 3.2 min.", "Our DFT code, r²SCAN+rVV10 single point with band energies, 3 runs (cell with vacuum): from 53 s (24 atoms, 15 k-points, bands at 26 k-points) to 1.9 min (48 atoms, 9 k-points, bands at 20 k-points) on 16 vCPUs, summing to 3.8 min.", "Our DFT code, r²SCAN+rVV10 single point with band energies, 2 runs (4 atoms, bands at 1 k-point): 4 s (100 k-points) and 9 s (50 k-points) on 4 vCPUs.", "Our DFT code, HSE06 single point, 4 runs: from 17 s (4 atoms, 100 k-points) to 10 min (32 atoms, 4 k-points, cell with vacuum) on 16 vCPUs (AMD EPYC), summing to 14 min.", "Together these used 10 vCPU-hours.", "These runs were for 3 cuts of its faces together."]}}